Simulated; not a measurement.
{"formula": "RhPd7Pt4", "space_group": "P-3m1", "property": "magnetic ordering temperature, exchange couplings and magnons", "method": {"name": "r²SCAN linear response, with a classical Monte Carlo", "program": "The DFT code and UppASD 6.0.2"}, "notes": ["The spins are turned slightly, with all the electrons free to relax, and the energy is mapped on E = −Σ J e·e over pairs of unit vectors, so a positive J favours parallel spins.", "The Curie–Weiss temperature is much rougher than an ordering temperature, and can have the wrong sign where couplings compete.", "A coupling's neighbours are the number of such pairs that an atom of its first site has, on average.", "An element's sites are numbered as they come in the structure.", "The values leave out spin–orbit coupling.", "The remaining notes are on the crystal's structure and ground state.", "A non-collinear magnetic order, of which none was calculated, may be lower.", "The magnetic orders were compared without spin–orbit coupling, which is strong on Rh, and can change which is lowest.", "r²SCAN can give a metal moments that are too large, or that the real one lacks, and can choose the wrong order."], "caution": "Some of these results are doubtful; see the notes after them.", "structure": {"cell": {"a": 2.755, "c": 27.332}, "sites": [["Rh", "1a", 0, 0, 0], ["Pd", "1b", 0, 0, 0.5], ["Pd", "2c", 0, 0, 0.2496], ["Pd", "2d", "1/3", "2/3", 0.0807], ["Pd", "2d", "1/3", "2/3", 0.3323], ["Pt", "2d", "1/3", "2/3", 0.5837], ["Pt", "2d", "1/3", "2/3", 0.8347]], "relaxed_in": "r²SCAN", "starting_structure": "a calculated one from the Alexandria database"}, "values": {"curie_temperature_K": 352, "mean_field_temperature_K": 733, "curie_weiss_temperature_K": 535, "model_keeps_the_order": true, "magnon_bandwidth_meV": 888, "spin_wave_stiffness_meV_Å2": 257, "exchange_stiffness_pJ_per_m": 2.8, "mean_spins_with_what_they_induce_μB": {"Rh": 1.13, "Pd1": 0.37, "Pd2": 0.34, "Pd3": 0.43, "Pd4": 0.35, "Pt1": 0.29, "Pt2": 0.25}, "chief_couplings": [{"pair": "Rh–Pd3", "distance_Å": 2.72, "neighbours": 6, "J_meV": 23.2}, {"pair": "Rh–Rh", "distance_Å": 2.75, "neighbours": 6, "J_meV": 24.5}, {"pair": "Rh–Rh", "distance_Å": 5.51, "neighbours": 6, "J_meV": -7.8}, {"pair": "Pd1–Pd1", "distance_Å": 2.75, "neighbours": 6, "J_meV": 5.8}, {"pair": "Pd2–Pd2", "distance_Å": 2.75, "neighbours": 6, "J_meV": 6.3}, {"pair": "Pd3–Pd3", "distance_Å": 2.75, "neighbours": 6, "J_meV": 8.9}, {"pair": "Pd4–Pd4", "distance_Å": 2.75, "neighbours": 6, "J_meV": 6.3}, {"pair": "Pd2–Pd4", "distance_Å": 2.76, "neighbours": 3, "J_meV": 7.0}, {"pair": "Pd1–Pt1", "distance_Å": 2.79, "neighbours": 6, "J_meV": 5.9}, {"pair": "Pd4–Pt1", "distance_Å": 2.79, "neighbours": 3, "J_meV": 5.2}, {"pair": "Pd2–Pt2", "distance_Å": 2.8, "neighbours": 3, "J_meV": 3.9}, {"pair": "Pd3–Pt2", "distance_Å": 2.81, "neighbours": 3, "J_meV": 5.1}]}, "ground_state": {"method": "r²SCAN", "program": "dft", "energy_above_hull_meV_per_atom": 19, "magnetic_order": "ferromagnetic", "kind_of_order_is_decided_in_this_method": false}, "notes_on_the_results": {"notes": ["In this calculation it is a metal.", "All of one atom's couplings add up to: Rh +243, Pd1 +76.2, Pd2 +72.2, Pd3 +156, Pd4 +77.2, Pt1 +60.2, Pt2 +48.1 meV. The model fades them out between 12 and 24 Å, and each sum is of the faded ones, though the chief couplings are given whole.", "In the model this order is stable against every small turn, so no spiral, canting or other order lies lower.", "Near its ordering temperature its more weakly coupled spins have lost most of their order, which loosens the ties among the rest. So that temperature is from a second Monte Carlo, on a larger sample that is shaped for the stiffness left there. It is only an estimate, and may be the temperature at which the order spreads across one of that sample's layers. Moments this small change their size as they turn, which the model leaves out, so the temperatures may be wrong by a factor of two or more. Couplings that oppose this order cancel 33% of those that favour it. The Monte Carlo's figure is sensitive to errors in that share.", "The magnons are from linear spin-wave theory without anisotropy. Their stiffness is the geometric mean of three principal values that run from 180 to 310 meV Å². The higher magnons would be broadened by the electrons' spin flips. The model holds these small moments at a fixed size, so its magnons may be far off.", "The response is on a k-mesh of 648 points, with a smearing of 0.1 eV.", "A metal's distant couplings converge slowly. In our test on 142 metals of up to 16 atoms, by the force theorem, a k-mesh 1.5 times as fine, with the couplings faded out by 36 Å, changed the mean-field temperature by a median 1%. It changed those stiffnesses and magnon speeds that we would give as values by a median 3%, and one in ten by over 14%, and it reversed the order's stability against small turns in 9 of the metals.", "The remaining notes are on the crystal's structure and ground state.", "The magnetic order is undecided, since the lowest states are too close to rank with confidence."]}, "run_times": {"this_property": ["r²SCAN single point (12 atoms, 100 k-points, spin-polarised, light settings): 12 s on 4 vCPUs (AMD EPYC).", "r²SCAN single point with exchange couplings (12 atoms, 648 k-points, spin-polarised): 16 min on 16 vCPUs (Intel Xeon).", "UppASD, classical Heisenberg Monte Carlo temperature scan with the model's ground state and spin waves (12 spins and 23,286 couplings per cell, supercells of some thousands of spins): 80 min on 4 vCPUs (AMD EPYC).", "UppASD, classical Heisenberg Monte Carlo temperature scan on a larger sample (a supercell of some tens of thousands of spins): 55 min on 16 vCPUs (AMD EPYC).", "Together these used 24 vCPU-hours."]}}